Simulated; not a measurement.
{"formula": "Fr2YbAgCl6", "space_group": "Fm-3m", "property": "relaxed structure and formation energy", "method": {"name": "r²SCAN+rVV10", "program": "dft", "known_error": "On compounds with a large volume per atom in our tests, it missed measured formation enthalpies by 0.06 eV per atom and volumes by 1.7% on average."}, "notes": ["A learned potential took the relaxation's first steps, and DFT finished it. No distortion of lower symmetry was looked for, except any that an order of spins or orbitals brings, so the crystal may be unstable against one.", "The hull is built from a list of measured and predicted phases of these elements, in the same method. Most of those were relaxed by a learned potential and then loosely by DFT, which in a few left the potential's cell as it was.", "Our list of phases has no other structure of this formula, so none was compared.", "Nearly all the compounds of Fr from which the hull is built are copies of like elements' compounds, so a missing competing phase is likelier than usual.", "r²SCAN binds trivalent Yb too weakly, by about 0.6 eV for each Yb atom beyond its usual error, and divalent YbCl₂ by 0.4, in our tests against measurement. It also puts Yb's filled 4f levels too high, which narrows the gap of a compound of divalent Yb or closes it.", "Francium has no stable isotope, so this crystal is radioactive.", "Its gap is called direct or indirect in the zone of the magnetic cell, which is twice as large as the crystal's primitive cell and folds its bands.", "Beside the open 4f shell of trivalent Ce, Eu or Yb, the gap in r²SCAN+rVV10 usually opens at the 4f levels, and was 4 to 8 times too narrow in our tests on five oxides.", "r²SCAN+rVV10 can choose the wrong magnetic order, or give one to a crystal that really has none."], "caution": "Some of these results are doubtful; see the notes after them.", "structure": {"cell": {"a": 10.584}, "sites": [["Fr", "8c", 0.25, 0.25, 0.25], ["Ag", "4a", 0, 0, 0], ["Yb", "4b", 0.5, 0.5, 0.5], ["Cl", "24e", 0.2546, 0, 0]], "relaxed_in": "r²SCAN+rVV10", "before_relaxation": {"source": "a guess, made by putting other elements into another crystal's structure, with its cell estimated from like compounds, by learned potentials and a fit to DFT's volumes", "space_group": "Fm-3m", "cell": {"a": 10.734}, "sites": [["Fr", "8c", 0.25, 0.25, 0.25], ["Ag", "4a", 0, 0, 0], ["Yb", "4b", 0.5, 0.5, 0.5], ["Cl", "24e", 0.2543, 0, 0]]}}, "values": {"formation_energy_eV_per_atom": -2.114, "energy_above_hull_meV_per_atom": 0, "band_gap_eV": 0.16, "gap_is_direct": false, "least_direct_gap_eV": 0.17, "density_g_per_cm3": 5.26, "volume_Å3_per_atom": 29.64, "magnetic_order": "antiferromagnetic", "kind_of_order_is_decided_in_this_method": true, "net_moment_μB_per_formula_unit": 0.0, "dimensions_of_bonding": 3, "is_polar": false, "nearest_neighbours_Å": {"Yb–Cl": 2.6, "Ag–Cl": 2.69, "Fr–Cl": 3.74}, "neighbours": {"Fr": "12 Cl at 3.74 Å [FrCl₁₂ cuboctahedron]", "Ag": "6 Cl at 2.69 Å [AgCl₆ octahedron]", "Yb": "6 Cl at 2.60 Å [YbCl₆ octahedron]", "Cl": "1 Yb at 2.60 Å, 1 Ag at 2.69 Å and 4 Fr at 3.74 Å"}, "lowest_mixture_of_other_formulas": [{"formula": "Fr2YbCl5", "space_group": "Pnma", "share_of_atoms": 0.8, "formation_energy_eV_per_atom": -2.434, "structure_is_by_analogy": true}, {"formula": "AgCl", "space_group": "Fm-3m", "share_of_atoms": 0.2, "formation_energy_eV_per_atom": -0.673, "structure_is_from": "the Materials Project"}], "energy_above_that_mixture_meV_per_atom": -32}, "notes_on_the_results": {"notes": ["Through its 6 Cl, Ag shares corners with 6 Yb. Through its 6 Cl, Yb shares corners with 6 Ag. That count leaves out Fr.", "The formation energy is relative to bcc Fr (a calculated form, as the solid has never been made), fcc Ag, fcc Yb and Cl₂ molecules.", "The relaxed crystal is itself among the listed phases, one built by analogy with a form of Cs₂AgLuCl₆.", "In its magnetic order, a distortion strains the crystal by up to 0.3% and shifts atoms by up to 0.02 Å, which is averaged out in the structure that is given.", "Its bands and formation energy have no values with spin–orbit coupling, since the further runs for that didn't find the crystal's gap again, even without the coupling. In r²SCAN+rVV10 their gaps are 0.12 eV with it and none without it, on their own k-mesh."]}, "run_times": {"relaxation_and_ground_state": ["The learned potential PET-MAD, first guess at the structure, which DFT may not use (10 atoms): 8 s on 4 vCPUs (AMD EPYC).", "r²SCAN+rVV10 single point, 9 runs (10 atoms): from 52 s (5×5×5 k-mesh, light settings) to 98 s (4×4×4 k-mesh, spin-polarised, light settings) on 4 vCPUs (Intel Xeon), summing to 11 min.", "r²SCAN+rVV10 single point, 6 runs (spin-polarised): from 38 s (20 atoms, 64 k-points, light settings) to 2.9 min (20 atoms, 196 k-points) on 16 vCPUs (Intel Xeon), summing to 7.7 min.", "r²SCAN+rVV10 relaxation, 4 runs (spin-polarised): from 78 s (10 atoms, 5×5×5 k-mesh, 5 steps) to 2.4 min (20 atoms, 32 k-points, 4 steps) on 16 vCPUs (Intel Xeon), summing to 7.3 min.", "r²SCAN+rVV10 single point with band energies, 5 runs (20 atoms, spin-polarised): from 76 s to 1.9 min (both of those: 64 k-points, bands at 11 k-points) on 16 vCPUs (Intel Xeon), summing to 8.4 min.", "r²SCAN+rVV10+SOC single point with band energies, 2 runs (20 atoms, 25 k-points): 22 min (bands at 7 k-points) and 77 min (with a search for the band edges over many further k-points) on 16 vCPUs (Intel Xeon).", "Together these used 34 vCPU-hours."]}}